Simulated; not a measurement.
{"formula": "Ca2Pd3ZnAl4", "space_group": "P-4m2", "property": "electric field gradients and quadrupole couplings", "method": {"name": "r²SCAN", "program": "dft", "known_error": "In our tests on 74 crystals, 83 quadrupole couplings of various elements lay typically 10% from the measured ones, and within 25% four times in five, though small ones can be far off."}, "caution": "Some of these results are doubtful; see the notes after them.", "structure": {"cell": {"a": 4.3, "c": 10.28}, "sites": [["Ca", "2g", 0, 0.5, 0.2454], ["Pd", "1a", 0, 0, 0], ["Pd", "2g", 0, 0.5, 0.6297], ["Zn", "1b", 0.5, 0.5, 0], ["Al", "1c", 0.5, 0.5, 0.5], ["Al", "1d", 0, 0, 0.5], ["Al", "2g", 0, 0.5, 0.8712]], "relaxed_in": "r²SCAN", "starting_structure": "a calculated one from the Alexandria database"}, "values": {"sites": null}, "ground_state": {"method": "r²SCAN", "program": "dft", "energy_above_hull_meV_per_atom": 75, "magnetic_order": "none"}, "notes_on_the_results": {"notes": ["The gradients are for atoms at rest. Vzz is the tensor's principal value of largest size, in 10²¹ V/m², and η its asymmetry. C_Q is the size of eQVzz/h, for ²⁷Al, which has spin 5/2 and Q = +146.6 mb (Stone, IAEA, INDC(NDS)-0833, 2021). A site's number counts its element's sites in the structure's order. None is given as a value, since a gradient at Al didn't settle.", "The gradient at Al1 didn't settle, since its Vzz of about +0.04 changes by 0.04 on a coarser mesh of k-points.", "At Al2, Vzz = +0.005 along c and η = 0, so ²⁷Al has C_Q = 0.019 MHz and its highest NQR line at 0.006 MHz. A coarser mesh of k-points changes it by 241%.", "At Al3, Vzz = −0.40 along c (towards a neighbouring Pd) and η = 0.73, so ²⁷Al has C_Q = 1.43 MHz and its highest NQR line at 0.397 MHz. A coarser mesh of k-points changes it by 12%.", "By Löwdin's projections, Al2's p orbital along the axis of Vzz holds 0.79 electrons, and the two across it 0.72 each on average; Al3's p orbital along the axis of Vzz holds 0.83 electrons, and the two across it 0.88 each on average. These counts move charge from anions to cations, so they compare only between sites with like neighbours, and to about 0.03 electron. In our tests an imbalance of under 0.2 electron followed the gradient poorly.", "Vzz at other sites: Ca +1.11, Pd1 +4.78, Pd2 −0.52, Zn +0.30.", "At another element's site that isn't called unsure, a coarser mesh of k-points may change the gradient by up to a quarter, or by 0.04 × 10²¹ V/m² where it is small."]}, "run_times": {"this_property": ["r²SCAN single point with electric field gradients (10 atoms, 2,048 k-points): 20 s on 16 vCPUs (AMD EPYC).", "r²SCAN single point with electric field gradients (10 atoms, 968 k-points): 35 s on 4 vCPUs (AMD EPYC).", "r²SCAN single point (10 atoms, 486 k-points): 39 s on 4 vCPUs (AMD EPYC).", "Together these used 10 vCPU-minutes."]}}